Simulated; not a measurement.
{"formula": "Bi", "space_group": "Pm-3m", "property": "band gap and magnetic moments under pressure", "method": {"name": "r²SCAN+rVV10, from cells of slightly less and more volume with the shape and atoms relaxed, at 0 K", "program": "dft", "known_error": "In our tests of r²SCAN on nine mostly stiff crystals without moments, the gap's dE/d ln V was on average 1.0 eV from the measured one and its dE/dP 7 meV per GPa, though a soft crystal's error per GPa can be many times that, and those tests say nothing of a magnet's slopes."}, "notes": ["The remaining notes are on the crystal's structure and ground state.", "A measured crystal that otherwise matches it is reported with a distortion to a lower symmetry, which the calculated one lacks.", "Without spin–orbit coupling, the gap in r²SCAN+rVV10 of a compound of Pb, Bi or Po can be far wider than the real one, as it is in PbTe and Bi₂Te₃.", "r²SCAN+rVV10 can choose the wrong magnetic order, or give one to a crystal that really has none."], "caution": "Some of these results are doubtful; see the notes after them.", "values": {"gap_slope_with_pressure_meV_per_GPa": null, "gap_slope_with_log_volume_eV": null, "least_direct_gap_slope_with_log_volume_eV": null, "log_moment_slope_with_log_volume": 6.17, "hydrostatic_bulk_modulus_GPa": 49.3}, "measured": ["The measured bulk modulus is 34.2 GPa, at 4.2 K, from ultrasonic wave velocities, on a single crystal, for the crystal whose published structure has space group R-3m (assessed by Arnaud et al., arXiv:1602.08959, 2016).", "Crystals usually soften as they warm, so a modulus that is measured at room temperature tends to lie below the true one at 0 K.", "Measured on Bi (R-3m): bulk modulus 31.5 GPa (298 K, isothermal).", "Measured on Bi (R-3m): bulk modulus 31.5 GPa (300 K).", "Measured on Bi (R-3m): bulk modulus 31.3 GPa (cast)."], "structure": {"cell": {"a": 3.241}, "sites": [["Bi", "1a", 0, 0, 0]], "relaxed_in": "r²SCAN+rVV10", "starting_structure": "a calculated one from the Materials Project"}, "ground_state": {"method": "r²SCAN+rVV10", "program": "dft", "energy_above_hull_meV_per_atom": 48, "band_gap_eV": 0.06, "band_gap_with_spin_orbit_eV": 0.0, "magnetic_order": "antiferromagnetic"}, "notes_on_the_results": {"notes": ["With 1% less and more volume (steps of 0.01 in ln V), and the shape and atoms relaxed, in the same magnetic order, the pressure changes by +0.50 and −0.48 GPa, which is a bulk modulus of 49.3 GPa.", "The r²SCAN+rVV10 gap falls under 0.05 eV, which counts as none, when squeezed, so no slope is given. From the squeezed cell to the stretched one, the conduction bands begin −0.028, 0.064 and 0.074 eV above the top of the valence bands.", "The integral of the spin density's size, which is 0.34 μB per atom, changes by −6.44% when squeezed and by +5.90% when stretched, so d ln m/d ln V is 6.17.", "Spin–orbit coupling closes the gap in r²SCAN+rVV10, so these values, which leave it out, may be far off.", "The remaining notes are on the crystal's structure and ground state.", "The crystal's relaxation began in space group P2_1/m with 4 atoms in the primitive cell, and ended within 0.03 Å of the higher symmetry of space group Pm-3m.", "Another structure of this formula, a measured one (COD 9009658) in space group R-3m, lies 48 meV per atom below the crystal."]}, "run_times": {"this_property": ["r²SCAN+rVV10 relaxation in a fixed cell, 9 runs (4 atoms, 280 k-points, spin-polarised, 1 step): 8 to 41 s each on 16 vCPUs, summing to 1.9 min.", "r²SCAN+rVV10 single point (2 atoms, 15×15×15 k-mesh, spin-polarised): 9 s on 16 vCPUs (Intel Xeon).", "r²SCAN+rVV10 single point, 2 runs (2 atoms, 8×8×8 k-mesh, spin-polarised): 7 s each on 4 vCPUs (AMD EPYC).", "r²SCAN+rVV10 single point with band energies (2 atoms, 15×15×15 k-mesh, bands at 479 k-points, spin-polarised): 9 s on 16 vCPUs (AMD EPYC).", "r²SCAN+rVV10 single point with band energies, 2 runs (2 atoms, 8×8×8 k-mesh, spin-polarised): 10 s (bands at 245 k-points) and 14 s (bands at 281 k-points) on 4 vCPUs (AMD EPYC).", "Together these used 38 vCPU-minutes."]}}